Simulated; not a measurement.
{"formula": "Ti3Rh6Al", "space_group": "P2_1/m", "property": "Bader charges", "method": {"name": "r²SCAN, with Bader's analysis of the density", "program": "our DFT code", "known_error": "In our tests on over 100 crystals, our DFT code's and VASP's mean charges of an element differed by 0.01 e in the median, and by about 0.3 e at most, in perchlorates, where our DFT code's match a calculation with all the electrons."}, "notes": ["Sites are numbered by element in the order of the structure's list, and are given only where an element's atoms differ by 0.05 e or more.", "A Bader charge is not an oxidation state: in a salt it's usually smaller, and in an alloy it also counts how the atoms share the space.", "Our own script averages the atoms' charges, and gives any maximum of the density on a bond between two like atoms of a non-metal or metalloid to those atoms.", "Electrons between the atoms, as in an electride, count as an atom's unless the density has a maximum there."], "structure": {"cell": {"a": 7.374, "b": 4.367, "c": 9.447, "beta": 110.86}, "sites": [["Ti", "2e", 0.0222, 0.25, 0.3795], ["Ti", "2e", 0.2971, 0.25, 0.9874], ["Ti", "2e", 0.869, 0.25, 0.7975], ["Rh", "2e", 0.1712, 0.25, 0.673], ["Rh", "2e", 0.342, 0.25, 0.3009], ["Rh", "2e", 0.573, 0.25, 0.8643], ["Rh", "2e", 0.6506, 0.25, 0.1756], ["Rh", "2e", 0.7526, 0.25, 0.5036], ["Rh", "2e", 0.9563, 0.25, 0.0835], ["Al", "2e", 0.4547, 0.25, 0.5839]], "relaxed_in": "r²SCAN", "starting_structure": "a calculated one from the Alexandria database"}, "values": {"mean_charges_e": {"Ti": 1.51, "Rh": -1.09, "Al": 1.98}, "charges_of_unlike_sites_e": {"Rh1": -1.14, "Rh2": -1.32, "Rh3": -1.05, "Rh4": -0.54, "Rh5": -1.35, "Rh6": -1.12}, "mean_basin_volumes_Å3": {"Ti": 9.2, "Rh": 18.2, "Al": 5.4}}, "ground_state": {"method": "r²SCAN", "program": "our DFT code", "energy_above_hull_meV_per_atom": 68, "magnetic_order": "none"}, "run_times": {"this_property": ["Our DFT code, r²SCAN single point with Bader charges (20 atoms, 320 k-points): 46 s on 16 vCPUs (Intel Xeon)."]}}